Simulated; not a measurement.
{"title": "The binding of Al–F pairs in Ir", "host": {"structure": "face-centred cubic", "space_group": "Fm-3m (225)", "sites_in_the_supercell": 108, "its_shortest_side_Å": 11.6}, "method": "Plane-wave PAW DFT in VASP 6.6.1, at 0 K and with no zero-point energy, in one periodic supercell of the ideal crystal. The learned potential PET-MAD proposed starts, and r²SCAN relaxed them. PBEsol and RPBE are single points on those structures, scaled to each one's own volume, and might themselves prefer others. All three share r²SCAN's corrections for a denser k-mesh and for elastic images. Relaxations were at a fixed lattice, at 420 eV on a 2×2×2 shifted mesh. The pairs' began shaken, and any symmetry that they nearly ended with was then made exact. The guests' values are from final single points at 500 eV, on a 4×4×4 shifted mesh, with Gaussian smearing of 0.2 eV extrapolated to none. The denser mesh is 6×6×6 shifted, with r²SCAN's density held, so VASP warns of its stress and forces, which aren't used. The potential relaxed 23 placings of the pair, and r²SCAN 3 of those: the nearest few, and the potential's lowest. So a lower form, or a bound one further apart, can have been missed. Sites are compared without the correction for images, with a replaced atom going to the bulk. No run with a guest had spin.", "definitions": "A binding energy is the total energy of the two lone guests' cells, less that of the pair's cell and the perfect one, so it's positive where they attract. It's corrected for each cell's elastic energy with its periodic images, by point dipoles in an anisotropic continuum, from r²SCAN's stresses and stiffness in all three methods. Each guest is on the site that r²SCAN found lowest for it alone, of those listed as tried, and may shift in a pair. Only the lowest place of each sort is given, and another, such as a second kind of void, can lie within 0.03 eV. The host lacks only the atoms that the guests replace. No further vacancy, antisite or third guest takes part, and nothing precipitates, though any of those may lie far lower. Spins are collinear, with no spin–orbit coupling. A relaxation volume is that by which the free crystal would swell, and a moment is that in the atom's own sphere. A guest's neighbours are the host's atoms up to 0.35 Å beyond its nearest. A lone guest's offset of under 0.1 Å from its site may only be left from a shaken start.", "lab_check": "Pairs of two substitutional guests narrowly missed one of our marks against measurements. For five first-neighbour pairs of In in Cu and Ag, measured by perturbed angular correlation (tabulated by Baumvol et al., Phys. Rev. B 22, 5115), r²SCAN's mean error is 0.032 eV, or 29% of their mean binding, where the mark was 30%. But its mean error in their differences is 78% of the mean difference, where the mark was 70%. The sign is right in those five, and in five of six others of In in Ag (measured by Sternik and Królas). The sixth, In–Mn, attracts in the lab, while r²SCAN finds next to no binding. No other host, and no non-metal guest, was checked.", "known_errors": "The cell's size is probably the largest error. Going from 108 to 256 atoms moved r²SCAN's binding energy of the closest pair by 0.004 eV (2%) for Al–Al in Cu and 0.005 (10%) for Cu–Cu in Al, but by 0.08 (48%) for Ti–O in Al, whose greatest fell by 0.06 (60%). So one of under about 0.1 eV may be the cell's, even where the methods agree. Relaxing at the coarser settings can leave 0.02 eV, which is 20% of a weak binding of 0.1 eV. In five cases, denser meshes moved r²SCAN's by up to 0.024 eV (at most 14% of a case's largest), and the other two methods', with the shared correction, by up to 0.04 (at most 42%). In two, a higher cutoff with harder datasets moved them by up to 0.008 eV (5%). Those tests moved a lone guest's relaxation volume by up to 1.3 Å³ (20%). A harder search with the same potential, from another seed, found no lower pair in 6 of 6 cases. All these tests were in Al or Cu, but for one of the self-consistent mesh in Mo. Halving the smearing moves a binding energy by 0.005 eV on average (5% of a weak one), and by up to 0.025. No second code has repeated these values.", "host's_volume_per_atom_Å³": {"r²SCAN": 14.3, "PBEsol": 14.09, "RPBE": 14.69}, "lone_guests_in_r²SCAN": {"Al": {"site": "in place of Ir", "neighbours_Å": "12 Ir at 2.71", "off_its_site_Å": 0.0, "Bader_charge": 2.24, "relaxation_volume_Å³": -0.8, "principal_elastic_dipoles_eV": [-2.0, -2.0, -2.0]}, "F": {"site": "off-centre in a vacancy of Ir", "other_sites_tried_eV_above_it": {"between the sites": 2.32}, "neighbours_Å": "3 Ir at 2.28", "off_its_site_Å": 0.66, "Bader_charge": -0.65, "relaxation_volume_Å³": -1.3, "principal_elastic_dipoles_eV": [-6.5, -1.2, -1.2]}}, "pairs": [{"distance_Å": 1.81, "binding_energy_eV": {"r²SCAN": 1.007, "PBEsol": 0.883, "RPBE": 0.912}, "of_which_the_corrections_eV": {"for_images": 0.001, "to_the_densest_mesh": 0.006}, "r²SCAN": {"their_sites'_distance_Å": 2.72, "shared_neighbours": 0, "change_in_relaxation_volume_Å³": 1.6, "host's_largest_move_Å": 0.14, "Al": {"neighbours_Å": "2 Ir at 2.59, 1 Ir at 2.60, 2 Ir at 2.70, 2 Ir at 2.72, 2 Ir at 2.78", "off_its_site_Å": 0.17, "Bader_charge": 2.29}, "F": {"neighbours_Å": "2 Ir at 2.21", "off_its_site_Å": 1.18, "Bader_charge": -0.79}}}, {"distance_Å": 4.23, "binding_energy_eV": {"r²SCAN": -0.177, "PBEsol": -0.158, "RPBE": -0.144}, "of_which_the_corrections_eV": {"for_images": 0.0, "to_the_densest_mesh": 0.02}, "r²SCAN": {"their_sites'_distance_Å": 3.85, "shared_neighbours": 0, "change_in_relaxation_volume_Å³": 0.2, "host's_largest_move_Å": 0.07, "Al": {"neighbours_Å": "2 Ir at 2.70, 6 Ir at 2.71, 4 Ir at 2.73", "off_its_site_Å": 0.02, "Bader_charge": 2.24}, "F": {"neighbours_Å": "1 Ir at 2.28, 2 Ir at 2.30", "off_its_site_Å": 0.64, "Bader_charge": -0.65}}}, {"distance_Å": 4.41, "binding_energy_eV": {"r²SCAN": 0.072, "PBEsol": 0.042, "RPBE": 0.054}, "of_which_the_corrections_eV": {"for_images": 0.001, "to_the_densest_mesh": 0.004}, "r²SCAN": {"their_sites'_distance_Å": 4.72, "shared_neighbours": 1, "change_in_relaxation_volume_Å³": 0.2, "host's_largest_move_Å": 0.11, "Al": {"neighbours_Å": "1 Ir at 2.64, 1 Ir at 2.69, 1 Ir at 2.70, 5 Ir at 2.71, 1 Ir at 2.72, 2 Ir at 2.73, 1 Ir at 2.75", "off_its_site_Å": 0.02, "Bader_charge": 2.24}, "F": {"neighbours_Å": "1 Ir at 2.24, 1 Ir at 2.26, 1 Ir at 2.29", "off_its_site_Å": 0.7, "Bader_charge": -0.65}}}], "greatest_binding_energy_of_these_eV": {"r²SCAN": 1.007, "PBEsol": 0.883, "RPBE": 0.912}, "the_methods'_agreement": {"the_closest_form": "attracts in r²SCAN, PBEsol and RPBE", "each_method's_lowest_form": "attracts in r²SCAN, PBEsol and RPBE", "methods_that_prefer_another_form_than_r²SCAN's_by_over_0.02_eV": "none"}, "pairing_constant": {"about": "The number of pairs over the product of the lone guests' numbers, all three counted per host atom, in a dilute solution at equilibrium. It's summed over the listed forms that bind, each by its number of orientations, and has no vibrational or magnetic entropy, so it's good only to an order of magnitude at best. It's less sure where a lone guest rattles on its site, as F does in Cu, whose 24 orientations could as well count as one. The guests may not move fast enough to reach it.", "log10_at_100_°C": {"r²SCAN": 14.1, "PBEsol": 12.4, "RPBE": 12.8}, "log10_at_400_°C": {"r²SCAN": 8.0, "PBEsol": 7.1, "RPBE": 7.3}}, "atoms_near_r²SCAN's_lowest_pair_Å": "Al 0.00 0.00 0.00; F 1.24 -1.24 0.47; Ir 2.13 -0.04 2.09; Ir 0.04 -2.13 2.09; Ir -1.83 -0.10 -1.83; Ir 0.10 1.83 -1.83; Ir -1.84 1.84 0.09; Ir -1.80 -0.11 2.00; Ir 0.11 1.80 2.00; Ir 2.03 1.81 0.10; Ir -1.81 -2.03 0.10; Ir 2.05 -0.09 -1.87; Ir 0.09 -2.05 -1.87; Ir 3.96 -0.10 0.09; Ir 0.10 -3.96 0.09; Ir 2.03 -3.95 2.01; Ir 3.95 -2.03 2.01", "doubts": ["Some of these results are doubtful; see the notes after them."], "notes_on_the_results": {"doubts": ["Alone, F is in effect an interstitial bound to a vacancy, so part of a binding may be to the vacancy."]}, "run_times": ["a reference's energy against its size, by r²SCAN in VASP (1 atoms): 72 s on 32 vCPUs (AMD EPYC).", "a reference's energy against its size, by PBEsol in VASP (1 atoms): 39 s on 32 vCPUs (AMD EPYC).", "a reference's energy against its size, by RPBE in VASP (1 atoms): 39 s on 32 vCPUs (AMD EPYC).", "a relaxation by r²SCAN at the quick settings, in VASP, 9 runs (108 to 109 atoms): 676 to 4,216 s each on 32 vCPUs (AMD EPYC, Intel Xeon).", "the strained host, for its stiffness, by r²SCAN in VASP, 6 runs (1 atoms): 313 to 358 s each on 32 vCPUs (AMD EPYC, Intel Xeon).", "tests of the perfect cell for a distortion and a moment, by r²SCAN in VASP (108 atoms): 4,508 s on 32 vCPUs (AMD EPYC).", "a single point by r²SCAN at the final settings, and on a denser mesh with its density held, in VASP, 7 runs (108 to 109 atoms): 1,777 to 17,662 s each on 32 vCPUs (AMD EPYC).", "a search with the learned potential PET-MAD, 6 runs: 48 to 180 s each on 8 vCPUs (AMD EPYC, Intel Xeon).", "a single point by PBEsol at the final settings, in VASP, 6 runs (108 atoms): 328 to 5,293 s each on 32 vCPUs (AMD EPYC).", "a single point by RPBE at the final settings, in VASP, 6 runs (108 atoms): 547 to 5,177 s each on 32 vCPUs (AMD EPYC, Intel Xeon)."]}